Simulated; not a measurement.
{"formula": "MnNi6Zn3", "space_group": "P2_1/m", "property": "electric field gradients and quadrupole couplings", "method": {"name": "r²SCAN", "program": "our DFT code", "known_error": "In our tests on 74 crystals, none a known magnet or with a U, 83 quadrupole couplings lay typically 10% from the measured ones, but small ones can be far off, and in four salts with nearly degenerate d orbitals Fe's Mössbauer splittings were mostly 1.6 to 3 times too large."}, "notes": ["The gradients are for atoms at rest. Vzz is the tensor's principal value of largest size. A coupling is the size of eQVzz/h, for the isotope's tabulated quadrupole moment Q (Stone, IAEA, INDC(NDS)-0833, 2021). A site's number counts its element's sites in the structure's order.", "The gradients are those of the magnetic state, whose order, uneven filling of the orbitals or slight distortion can give a site a gradient or an asymmetry that the structure's symmetry forbids. Where it makes a site's atoms differ, the largest is given. An NQR line leaves out the hyperfine field of that order, which would split it.", "The remaining notes are on the crystal's structure and ground state.", "r²SCAN can give a metal moments that are too large, or that the real one lacks, and can choose the wrong order."], "caution": "Some of these results are doubtful; see the notes after them.", "structure": {"cell": {"a": 7.647, "b": 3.7, "c": 8.127, "beta": 94.69}, "sites": [["Mn", "2e", 0.054, 0.25, 0.3918], ["Ni", "2e", 0.1484, 0.25, 0.7045], ["Ni", "2e", 0.3545, 0.25, 0.3012], ["Ni", "2e", 0.5492, 0.25, 0.8978], ["Ni", "2e", 0.7485, 0.25, 0.5], ["Ni", "2e", 0.8494, 0.25, 0.7957], ["Ni", "2e", 0.9507, 0.25, 0.0931], ["Zn", "2e", 0.2495, 0.25, 0.0099], ["Zn", "2e", 0.4474, 0.25, 0.6009], ["Zn", "2e", 0.6532, 0.25, 0.1961]], "relaxed_in": "r²SCAN", "starting_structure": "a calculated one from the Alexandria database"}, "values": {"sites": {"Mn": {"Vzz_1e21_V_per_m2": -0.3, "asymmetry": 0.96, "Vzz_axis": "at 35° to its shortest bond (to Ni)", "isotope": "55Mn", "quadrupole_coupling_size_MHz": 2.38, "highest_NQR_line_MHz": 0.633}, "Ni1": {"Vzz_1e21_V_per_m2": -0.43, "asymmetry": 0.63, "isotope": "61Ni", "quadrupole_coupling_size_MHz": 1.68, "highest_NQR_line_MHz": 0.894}, "Ni2": {"Vzz_1e21_V_per_m2": 1.27, "asymmetry": 0.34, "isotope": "61Ni", "quadrupole_coupling_size_MHz": 4.97, "highest_NQR_line_MHz": 2.54}, "Ni3": {"Vzz_1e21_V_per_m2": 1.73, "asymmetry": 0.15, "isotope": "61Ni", "quadrupole_coupling_size_MHz": 6.79, "highest_NQR_line_MHz": 3.41}, "Ni4": {"Vzz_1e21_V_per_m2": 0.49, "asymmetry": 0.07, "isotope": "61Ni", "quadrupole_coupling_size_MHz": 1.9, "highest_NQR_line_MHz": 0.952}, "Ni5": {"Vzz_1e21_V_per_m2": -1.6, "asymmetry": 0.04, "isotope": "61Ni", "quadrupole_coupling_size_MHz": 6.27, "highest_NQR_line_MHz": 3.14}, "Ni6": {"Vzz_1e21_V_per_m2": 0.84, "asymmetry": 0.82, "isotope": "61Ni", "quadrupole_coupling_size_MHz": 3.3, "highest_NQR_line_MHz": 1.83}, "Zn1": {"Vzz_1e21_V_per_m2": -1.05, "asymmetry": 0.34, "isotope": "67Zn", "quadrupole_coupling_size_MHz": 3.1, "highest_NQR_line_MHz": 0.911}, "Zn2": {"Vzz_1e21_V_per_m2": -1.55, "asymmetry": 0.12, "isotope": "67Zn", "quadrupole_coupling_size_MHz": 4.58, "highest_NQR_line_MHz": 1.37}, "Zn3": {"Vzz_1e21_V_per_m2": -1.56, "asymmetry": 0.1, "isotope": "67Zn", "quadrupole_coupling_size_MHz": 4.6, "highest_NQR_line_MHz": 1.38}}}, "ground_state": {"method": "r²SCAN", "program": "our DFT code", "energy_above_hull_meV_per_atom": 46, "magnetic_order": "ferromagnetic", "kind_of_order_is_decided_in_this_method": false}, "notes_on_the_results": {"notes": ["By Löwdin's projections, Mn's d orbitals hold 5.67 electrons, and dxy + dx²−y² − (dxz + dyz)/2 − dz² is 0.00, with z along the axis of Vzz. These counts move charge from anions to cations, so they compare only between sites with like neighbours, and to about 0.03 electron. A positive imbalance makes Vzz more positive, but uneven p orbitals, which aren't counted, often outweigh it.", "The gradient at Ni1, Ni2, Ni3, Ni4, Ni5 and Ni6 is less sure than the known error says. In our repeats of gradients over 0.3 × 10²¹ V/m² that passed our other checks, our DFT code's and VASP's sizes differed by over a quarter at 17 of 48 sites of Ni and 12 of 44 of Ir, against 4% of all others.", "At Ni1, Ni2, Ni3, Ni4, Ni5, Ni6, Zn1, Zn2 and Zn3, a coarser mesh of k-points may change the gradient by up to a quarter, or by 0.04 × 10²¹ V/m² where it is small.", "Where the asymmetry is near 1, Vzz's sign and axis say little.", "The remaining notes are on the crystal's structure and ground state.", "The crystal's relaxation moved far from the starting structure.", "The magnetic order is undecided, since the lowest states are too close to rank with confidence."]}, "run_times": {"this_property": ["Our DFT code, r²SCAN single point with electric field gradients, 2 runs (20 atoms, spin-polarised): 3.1 min (378 k-points) and 5.7 min (810 k-points) on 16 vCPUs (Intel Xeon).", "Our DFT code, r²SCAN single point (20 atoms, 432 k-points, spin-polarised): 4.3 min on 16 vCPUs (Intel Xeon).", "Together these used 3.5 vCPU-hours."]}}